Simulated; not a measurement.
{"formula": "Tl2IrF6", "space_group": "I4/mmm", "property": "Mössbauer parameters", "of": {"nucleus": "193Ir"}, "method": {"name": "r²SCAN", "program": "dft", "known_error": "These runs use the DFT code's usual PAW data, as the ground state did."}, "notes": ["The hyperfine field rests on the calculated magnetic order, leaves out its orbital and dipolar parts, which can be as large, and isn't given as a value. It has hardly been tested at this nucleus, and may be several times off.", "Spin–orbit coupling is left out, which can move the gradients at and beside Tl and Ir. In our tests it moved some heavy elements' by next to nothing, and Bi's in Bi₂Se₃ by over half.", "The gradients are those of the magnetic state, whose order, uneven filling of the orbitals or slight distortion can give a site a gradient or an asymmetry that the structure's symmetry forbids.", "The gradient at Ir depends on how its open d shell is filled, which spin–orbit coupling, left out here, can change. In our tests on four salts of Fe with nearly degenerate d orbitals, the splittings were mostly 1.6 to 3 times too large.", "The remaining notes are on the crystal's structure and ground state.", "The magnetic orders were compared without spin–orbit coupling, which is strong on Ir, and can change which is lowest.", "r²SCAN can choose the wrong magnetic order, or give one to a crystal that really has none."], "caution": "The crystal's structure or ground state is in some doubt; see the notes after the results.", "values": {"sites": {"Ir": {"isomer_shift_mm_per_s": -1.57, "quadrupole_splitting_mm_per_s": -6.34, "Vzz_1e21_V_per_m2": -41.1, "asymmetry": 0, "Vzz_axis": "along c (towards a neighbouring F)", "contact_hyperfine_field_T": null}}}, "structure": {"cell": {"a": 5.911, "c": 9.014}, "sites": [["Tl", "4d", 0, 0.5, 0.25], ["Ir", "2a", 0, 0, 0], ["F", "4e", 0, 0, 0.2205], ["F", "8h", 0.2305, 0.2305, 0]], "relaxed_in": "r²SCAN", "starting_structure": "a calculated one from the Alexandria database"}, "ground_state": {"method": "r²SCAN", "program": "dft", "energy_above_hull_meV_per_atom": 13, "magnetic_order": "antiferromagnetic"}, "notes_on_the_results": {"notes": ["The parameters are for atoms at rest. Velocities are for the γ ray of 73 keV. The splitting has the sign of eQVzz, for the ground level's tabulated quadrupole moment Q of +751 mb (Stone, IAEA, INDC(NDS)-0833, 2021).", "At Ir the calculation gives a contact hyperfine field of size 44.9 T.", "By Löwdin's projections in the DFT code, Ir's d orbitals hold 6.76 electrons, and dxy + dx²−y² − (dxz + dyz)/2 − dz² is −0.67, with z along the axis of Vzz. These counts move charge from anions to cations, so they compare only between sites with like neighbours, and to about 0.03 electron. A positive imbalance makes Vzz more positive, but uneven p orbitals, which aren't counted, often outweigh it.", "The isomer shift is against Ir metal, from the density at the nucleus by a straight line that is fitted to the measured shifts of 7 sites. So few sites make the known error itself unsure, and five of them are complex ions, which we calculated in salts of our own choice.", "The remaining notes are on the crystal's structure and ground state.", "The crystal's relaxation began in space group P2_1/c with 18 atoms in the primitive cell, and ended within 0.03 Å of the higher symmetry of space group I4/mmm.", "The crystal lies 13 meV per atom above another structure of this formula, one from OQMD in space group P-3m1.", "Without a U, the gap in r²SCAN of a compound with moments on an open d shell can be several times too narrow.", "We don't give the band gap with spin–orbit coupling, which is in doubt."]}, "run_times": {"this_property": ["r²SCAN single point with electric field gradients (36 atoms, 64 k-points, spin-polarised): 43 s on 16 vCPUs (Intel Xeon).", "r²SCAN single point (36 atoms, 64 k-points, spin-polarised): 1.9 min on 16 vCPUs (Intel Xeon).", "Together these used 43 vCPU-minutes."]}}